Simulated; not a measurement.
{"formula": "Sr2NiRhO6", "space_group": "P2_1/c", "property": "orbital make-up of the electronic states", "method": {"name": "r²SCAN+U (U = 2.4 eV on Ni), with Löwdin's projections of the states", "program": "our DFT code", "known_error": "In our tests on eleven compounds of Cr to Ni, VASP's U, which acts on other orbitals than our DFT code's, gave the d states 1 to 9 points more of the valence edge, in one made the lowest empty state another band's, and moved the d states' centre up by up to 0.4 eV and the anion's p down by up to 0.6 in the five where those were compared, while another choice of orbitals often changes a share by 10 to 60% of itself."}, "notes": ["Our DFT code projects the states on free atoms' orbitals, made orthogonal by Löwdin's method, and our own script averages over energy, so counts and shares are approximate.", "A shell's centre is the mean energy of the middle 80% of its filled states, over all its element's atoms, and its marks are the means around their 10% and 90% points. Its count includes its share of the bonds, so a formally empty shell has one too.", "What a shell has below the lowest energy that is counted, as in the 2s bands of N, O and F, is left out, so its count can be short.", "Energies are from the valence-band top, and states are counted down to −12 eV. A shell may have gaps between its marks, so its centre is a mean and needn't be a level. Weight in a distant band can pull a mark far out, and the centre too.", "The U lowers the filled states of the shell that it acts on and raises the empty ones, so these figures depend on its size.", "The shares of the highest filled and the lowest empty state are means over any states that are degenerate with them. Those within 0.3 eV can differ, since a flatter band nearby can outweigh that state.", "The rest of the states lies in shells that aren't named, such as most elements' outer s, or in no orbital, as between the atoms. Most metals' empty p shells aren't projected on, so their neighbours' counts and shares take in part of that weight.", "The empty d shell of Sr is projected on for the shares, and not for the counts.", "The d shell of Sr is wide enough to take in part of the neighbours' states, so its weight in the filled states can be too high.", "The remaining notes are on the crystal's structure and ground state.", "r²SCAN+U can choose the wrong magnetic order, or give one to a crystal that really has none."], "caution": "The crystal's structure or ground state is in some doubt; see the notes after the results.", "values": {"filled_shells": {"Ni 3d": {"electrons_per_atom": 8.1, "centre_eV": -2.85, "lower_mark_eV": -5.2, "upper_mark_eV": -0.6}, "Rh 4d": {"electrons_per_atom": 6.5, "centre_eV": -4.77, "lower_mark_eV": -6.3, "upper_mark_eV": -0.8}, "O 2p": {"electrons_per_atom": 5.0, "centre_eV": -2.24, "lower_mark_eV": -5.4, "upper_mark_eV": -0.4}}, "shares_within_0.3_eV_of_the_valence_band_top_percent": {"O 2p": 76, "Ni 3d": 12, "Rh 4d": 8, "Sr 4d": 2, "the rest": 2}, "shares_within_0.3_eV_of_the_conduction_band_bottom_percent": {"O 2p": 47, "Rh 4d": 42, "Sr 4d": 4, "Ni 3d": 3, "the rest": 3}, "shares_of_the_highest_filled_state_percent": {"O 2p": 80, "Ni 3d": 16, "Rh 4d": 1, "Sr 4d": 1, "the rest": 2}, "shares_of_the_lowest_empty_state_percent": {"Rh 4d": 45, "O 2p": 42, "Sr 4d": 5, "Ni 3d": 4, "the rest": 4}}, "structure": {"cell": {"a": 5.553, "b": 5.524, "c": 9.6, "beta": 125.27}, "sites": [["Sr", "4e", 0.2522, 0.0183, 0.7498], ["Ni", "2a", 0, 0, 0], ["Rh", "2d", 0.5, 0, 0.5], ["O", "4e", 0.2106, 0.0028, 0.2565], ["O", "4e", 0.2566, 0.7187, 0.0247], ["O", "4e", 0.3067, 0.2298, 0.0238]], "relaxed_in": "r²SCAN+U (U = 2.4 eV on Ni)", "starting_structure": "a calculated one from the Alexandria database"}, "ground_state": {"method": "r²SCAN+U", "program": "our DFT code", "energy_above_hull_meV_per_atom": 0, "magnetic_order": "antiferromagnetic"}, "notes_on_the_results": {"notes": ["The remaining notes are on the crystal's structure and ground state.", "In its magnetic order, a distortion shifts atoms by up to 0.02 Å, which is averaged out in the structure that is given.", "The crystal has moments on Rh, which has no U, and in our tests on such compounds the gap in r²SCAN+U was typically a third of HSE06's.", "The ground state leaves out spin–orbit coupling, which is strong on Rh, and can change or remove the moments, and with them the order and any gap."]}, "run_times": {"this_property": ["Our DFT code, r²SCAN+U single point with density of states, 2 runs (40 atoms, 72 k-points, 350-point k-mesh for the density of states, spin-polarised): 14 to 19 min each on 16 vCPUs (AMD EPYC).", "Of these, the runs added for the analysis of the shells (methods run: r²SCAN+U) used 3.8 vCPU-hours.", "Of these, the runs added for the analysis of the band edges (methods run: r²SCAN+U) used 5.2 vCPU-hours.", "A calculation may also rest on runs that weren't added for it."]}}